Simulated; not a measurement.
{"formula": "Dy2ZnS4", "space_group": "Pnma", "property": "point defect", "of": {"defect": "Zn vacancy"}, "method": {"name": "HSE06 supercell at one k-point, with the atoms held where r²SCAN left them after a search in PBEsol, and corrected for its size", "program": "VASP 6.6.1, with our DFT code for the band gap and the permittivities, and pydefect 0.10.1 for the correction", "known_error": "This sort of defect wasn't checked systematically, but donors' levels deeper than 0.1 eV were 0.3 eV from measured ones on average, and anion vacancies' 0.5 eV; it binds localised holes less deeply than our study in r²SCAN, by up to 2 eV in the widest gaps."}, "notes": ["Charges from +4 to −2 were calculated, in a supercell of 56 atoms whose images lie 10.1 Å apart. There, at one mean-value k-point, away from Γ, VASP relaxed 51 defect structures with PBEsol, and then, with r²SCAN, the best at each charge that the defect held. A relaxation stops, often at its first step in the second functional, once it is predicted to gain under 4 meV more in the first or 8 meV in the second, and that gain is counted. One that runs out of steps may have up to 50 meV left. The size correction (after Kumagai and Oba) uses a static permittivity of 12.2 to 14.8 by axis.", "The remaining notes are on the crystal's structure and ground state.", "Dy is calculated as trivalent, with its 4f electrons held in the core, so their moment and levels are left out. Its PAW file is pslibrary's, regenerated with an added f projector that was set by agreement with VASP.", "The gap in r²SCAN is usually too narrow, but the 4f levels that are left out, above all Pr's and Tb's, can really lie inside a wide gap, and make the real one narrower still."], "caution": "Some of these results are doubtful; see the notes after them.", "values": {"host_band_gap_eV": 3.32, "stable_charges": [4, 2, 0, -2], "further_charges_may_be_stable": true, "transition_levels": [{"charges": "+4/+2", "above_valence_band_eV": 0.18, "below_conduction_band_eV": 3.14}, {"charges": "+2/0", "above_valence_band_eV": 0.88, "below_conduction_band_eV": 2.44}, {"charges": "0/-2", "above_valence_band_eV": 0.97, "below_conduction_band_eV": 2.35}]}, "structure": {"cell": {"a": 13.49, "b": 7.879, "c": 6.301}, "sites": [["Dy", "4a", 0, 0, 0], ["Dy", "4c", 0.2336, 0.25, 0.4939], ["Zn", "4c", 0.4081, 0.25, 0.911], ["S", "4c", 0.069, 0.25, 0.7419], ["S", "4c", 0.4098, 0.25, 0.2731], ["S", "8d", 0.1681, 0.5154, 0.2454]], "relaxed_in": "r²SCAN", "starting_structure": "a calculated one from the Materials Project"}, "ground_state": {"method": "r²SCAN", "program": "our DFT code", "energy_above_hull_meV_per_atom": 19, "magnetic_order_without_4f_moments": "none"}, "notes_on_the_results": {"notes": ["VASP then ran HSE06 on eight of the defect's structures and on the perfect cell, with the atoms held. Those are the states that were stable in r²SCAN or might become so, and the hybrid hasn't tested any other charge. The valence-band top is the perfect cell's highest level, moved by r²SCAN's step from its k-point to the true top, and the gap of 3.3 eV is HSE06's by our DFT code. The 4f electrons of Dy are held in the core, so any band edge, level or trapping that they would bring is left out.", "As the Fermi level rises through the gap, the defect's charge goes from +4 to +2, then 0, then −2. (+4/+2) lies 0.18 eV above the valence-band top and 3.14 eV below the conduction-band bottom. It takes more than one electron at once, but there the charge +3 lies 0.07 eV higher, so near that a negative U isn't shown. (+2/0) lies 0.88 eV above the valence-band top and 2.44 eV below the conduction-band bottom. It takes more than one electron at once (negative U), and there the charge +1 lies 0.28 eV higher. (0/−2) lies 0.97 eV above the valence-band top and 2.35 eV below the conduction-band bottom. It takes more than one electron at once (negative U), and there the charge −1 lies 0.18 eV higher.", "Counting from the valence-band top, the study from r²SCAN's energies, in the same gap, has (+4/+3) at 0.15 eV; (+3/+2) at 0.19 eV; (+2/−1) at 0.70 eV; (−1/−2) at 1.05 eV. That study's energy at a charge of −1 isn't plain r²SCAN's, whose self-interaction tends to spread a carrier. The trapped hole's energy is taken from its orbital, as calculated in the same structure without that carrier.", "At a charge of −2, its 4 nearest S (at first 2.28 to 2.38 Å away) move about 0.1 Å outwards. At a charge of 0, its 4 nearest S (at first 2.28 to 2.38 Å away) move by up to 0.4 Å outwards and 0.7 Å inwards, and two S have formed a bond of 2.11 Å. At a charge of +2, one S atom nearby moves 2.2 Å, into the empty site, and then has 2 S at 2.09 Å. At a charge of +4, one S atom nearby moves 2.3 Å, into the empty site, and then has 3 S at 2.06 to 2.09 Å.", "With self-interaction taken out, the study in r²SCAN traps a hole 1.05 eV from the valence-band top, at a charge of −1. Methods can differ by half an eV or more on such a carrier, even on one structure.", "At a charge of 0 or above, the vacancy's holes can bond the anions around it in many ways. So further starting structures brought those anions together, or moved one towards the empty site. The most promising new structures, if any, were also relaxed in r²SCAN, and count where it finds them clearly lower. A still lower one isn't ruled out. That near the valence-band top, and at so high a charge, (+4/+2) may not lie in the gap at all, given the error of the correction for the cell's size.", "At a charge of +4 it has in effect become S on Zn's site beside a vacancy of S. No barrier to that change was calculated, so a plain vacancy may persist, with other levels. Only the nearest neighbours are listed, so longer bonds may be left out.", "HSE06 often makes so wide a gap too narrow, by a few tenths of an eV or, in the widest, by over 2 eV, so levels may lie further from one edge or both than is given, and one just inside the true gap may be missed.", "The remaining notes are on the crystal's structure and ground state.", "Learned potentials relaxed some other structures of this formula and put them higher, and DFT didn't calculate them, so one may still be lower."]}, "run_times": {"this_property": ["Our DFT code, r²SCAN single point (28 atoms, 18 k-points): 33 s on 4 vCPUs (Intel Xeon).", "Our DFT code, HSE06 single point (28 atoms, 18 k-points): 2.7 min on 32 vCPUs (Intel Xeon).", "Our DFT code, r²SCAN single point with band energies (28 atoms, 32 k-points, bands at 4 k-points): 10 s on 16 vCPUs (AMD EPYC).", "Our DFT code, r²SCAN DFPT Γ-point phonons, permittivity and Born charges with their ground state (28 atoms, 24 k-points, 192-point k-mesh for the field's response in a reduced basis): 13 min on 16 vCPUs (AMD EPYC).", "pydefect, finite-size charge corrections, 58 runs: 2 to 7 s each on 4 vCPUs, summing to 3.1 min.", "Its runs, timed or not, include those on the perfect crystal, and the semilocal search for the defect's structures."]}}